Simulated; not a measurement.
{"formula": "Zr3Mn2", "space_group": "C2/c", "property": "orbital make-up of the electronic states", "method": {"name": "r²SCAN, with Löwdin's projections of the states", "program": "our DFT code", "known_error": "In our tests on 61 crystals, our DFT code and VASP agreed within 0.05 eV on a centre and 1 point on a share nine times in ten, but another choice of orbitals often changes a share by 10 to 60% of itself, and typically moves a centre by 0.1 eV, or by 0.3 for an early metal's d and 0.7 for a metal's p."}, "notes": ["Our DFT code projects the states on free atoms' orbitals, made orthogonal by Löwdin's method, and our own script averages over energy, so counts and shares are approximate.", "A shell's centre is the mean energy of the middle 80% of its filled states, over all its element's atoms, and its marks are the means around their 10% and 90% points. Its count includes its share of the bonds, so a formally empty shell has one too.", "Energies are from the Fermi level, and states are counted down to −12 eV, or −17 for Zr 4d. A shell may have gaps between its marks, so its centre is a mean and needn't be a level. Weight in a distant band can pull a mark far out, and the centre too.", "Densities of states are of both spins, and are converged to about 5%, except beside narrow peaks and in dips. Those at the Fermi level are averaged over about 0.1 eV, so beside a steep edge they take in its tail.", "The rest of the states lies in shells that aren't named, such as most elements' outer s, or in no orbital, as between the atoms. Most metals' empty p shells aren't projected on, so their neighbours' counts and shares take in part of that weight.", "The remaining notes are on the crystal's structure and ground state.", "r²SCAN can give a metal moments that are too large, or that the real one lacks, and can choose the wrong order.", "r²SCAN's large moments on Mn made several metals' volumes over 5% too large in our tests."], "structure": {"cell": {"a": 7.62, "b": 7.567, "c": 7.578, "beta": 114.47}, "sites": [["Zr", "4e", 0, 0.1827, 0.25], ["Zr", "8f", 0.1799, 0.4453, 0.9618], ["Mn", "8f", 0.1006, 0.179, 0.6488]], "relaxed_in": "r²SCAN", "starting_structure": "a calculated one from the Open Quantum Materials Database"}, "values": {"filled_shells": {"Zr 4d": {"electrons_per_atom": 3.2, "centre_eV": -1.65, "lower_mark_eV": -3.5, "upper_mark_eV": -0.3}, "Mn 3d": {"electrons_per_atom": 5.6, "centre_eV": -2.8, "lower_mark_eV": -3.7, "upper_mark_eV": -1.0}}, "states_at_the_fermi_level_per_eV_per_atom": 0.98, "mean_states_per_eV_per_atom_in_ranges_from_the_fermi_level": {"−1.5 to 0 eV": 1.05, "−0.3 to 0 eV": 0.85, "0 to 0.3 eV": 0.95, "0 to 1.5 eV": 1.17}, "shares_at_the_fermi_level_percent": {"Zr 4d": 64, "Mn 3d": 21, "the rest": 16}, "states_at_the_fermi_level_per_eV_per_atom_of_its_element": {"Zr 4d": 1.03, "Mn 3d": 0.51}}, "ground_state": {"method": "r²SCAN", "program": "our DFT code", "energy_above_hull_meV_per_atom": 103, "magnetic_order": "ferromagnetic"}, "notes_on_the_results": {"notes": ["Within 1.5 eV of the Fermi level the density of states, per eV and atom and averaged over about 0.1 eV, is highest (1.60) at +1.15 eV. Within 1.5 eV of the Fermi level it is lowest (0.81) at −0.15 eV."]}, "run_times": {"this_property": ["Our DFT code, r²SCAN single point with density of states (10 atoms, 245 k-points, 1,690-point k-mesh for the density of states, spin-polarised): 59 s on 16 vCPUs (AMD EPYC)."]}}